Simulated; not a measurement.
{"property": "adsorption energy", "adsorbate": "imidazole", "adsorbate_name": "imidazole", "adsorbate_formula": "C3H4N2", "surface": "bare Cu₂O(111)", "series": ["Adsorption of aromatic rings on bare Cu₂O(111), changing the ring"], "definition": "The energy of the slab with one adsorbate, less those of the relaxed clean slab and the free adsorbate, so that a negative one means binding. It has no zero-point, thermal or spin–orbit term.", "method": "Plane-wave PAW DFT, with a dipole correction and Gaussian smearing of 0.01 eV, extrapolated to none. r²SCAN+rVV10 relaxed the slabs at a cutoff of 570 eV with the Γ point. rev-vdW-DF2, RPBE-D3, HSE06-D3 and ωB97M-V are self-consistent single points on those structures, at 510 eV (570 for ωB97M-V). D3 is the dftd3 library's, with zero damping for RPBE and Becke–Johnson damping for HSE06. The free adsorbate is in a box, at Γ, relaxed from a conformer that the learned potential OrbMol chose. The DFT code's cutoffs are the middle of a smooth edge, and its single points have its search for lower electronic states. The slab's runs have no spin, and that with the adsorbate was tested for a magnetic state.", "slab": "The slab was cut from the bulk crystal, with 4 trilayers, of which the lowest 2 are held. Its back is bare and relaxed. Its cell has 32 O and 64 Cu, and one adsorbate on one side, which is 0.81 per nm².", "search": "The learned potential PET-MAD with D3 and another learned potential proposed poses from 240 starts and 48 further moves. DFT took a few steps in 10 trials, and went on to relax 5. The search was for the whole molecule, and didn't look for its reactions, whose products may lie much lower. Starts were put in contact, so a barrier may lie between the gas and a structure here.", "known_errors": "Against 25 measured energies of small molecules on bare MgO, TiO₂ and ZnO, r²SCAN+rVV10 passed our check. It missed them by 0.12 eV on average (20% of their mean), always binding too strongly, and changes between like cases by 0.08 eV (23%). The other methods' errors in the energies were 9% in rev-vdW-DF2, 17% in RPBE-D3, 24% in HSE06-D3 and 19% in ωB97M-V. In 76 adsorptions of molecules on silicon and, less often, its oxide and nitride, mostly weak ones, the mean differences from our values corrected to CCSD(T) were 8% (0.05 eV) for r²SCAN+rVV10, 10% for rev-vdW-DF2, 12% for ωB97M-V, 15% for RPBE-D3 and 17% for HSE06-D3. In 70 random cases, two searches that were at least as thorough as this one differed by over 0.05 eV in five (by up to 1.2 eV, or about 50%), and in a sixth only one of them found a minimum with the molecule whole. So a lower structure is missed in a few per cent or more. In 25 cases, 1.3 to 2 times the area moved the energy by 0.02 eV on average (1%), and 0.19 at most. In 27 cases on nine crystalline faces, a slab half as thick again moved it by 0.01 eV on average (1%) and 0.08 at most, but on rutile TiO₂(110) the thickness moved it by up to 0.3 eV (12%).", "notes": ["This is the stoichiometric face, whose singly bonded Cu have sunk sideways, 1.6 Å from their sites, and move easily. A face without them may be more stable, and wasn't tried.", "Relaxed again without the adsorbate, the slab ended 0.11 eV below its first form in r²SCAN+rVV10, and the energies count from that lower one. The search was then made again on the lowered slab, and its counts are of that second one."], "adsorption_energy_eV": {"r²SCAN+rVV10": -1.93, "rev-vdW-DF2": -1.78, "RPBE-D3": -1.8, "HSE06-D3": -2.03, "ωB97M-V": -2.1}, "agreement": "The 5 functionals agree on the sign. They span 0.32 eV, or 17% of r²SCAN+rVV10's value.", "log10_of_the_desorption_rate_per_s": {"about": "Only an estimate, which takes the binding energy for the barrier. Its prefactor of 1e16 per second is assumed, and could be off by two or three powers of ten. Each 0.1 eV of error in the energy is about another, and r²SCAN+rVV10 mostly binds too strongly, so the true rate is probably higher, and may lie outside the range. A reaction may come first.", "150 °C": {"r²SCAN+rVV10": -7, "range_over_the_functionals": [-9, -5]}, "300 °C": {"r²SCAN+rVV10": -1, "range_over_the_functionals": [-2, 0]}}, "in_r²SCAN+rVV10": {"geometry": {"about": "A bond here is a distance within 0.4 Å of the sum of two covalent radii, or 0.3 Å with H.", "binding": "1 of its N is bonded to 1 Cu of the surface.", "bonds_to_the_surface": {"adsorbate N (which had bonds to 2 C) to surface Cu (which had bonds to 1 O)": {"ang": [1.86], "bond_index_ICOBI": [0.38]}}, "height_of_its_lowest_N_over_the_outermost_O_ang": 1.29, "its_most_changed_bonds_free_and_adsorbed_ang": {"C–N": [[1.311, 1.327], [1.361, 1.346], [1.372, 1.379], [1.374, 1.375]]}, "angles_free_and_adsorbed_deg": {"at its bonded N": [[105.4], [107.2]]}, "largest_move_in_the_slab_but_for_H_ang": {"Cu": 1.17}, "shortest_distance_to_its_periodic_images_ang": 8.0}, "parts_of_the_energy_eV": {"straining_the_slab": 0.47, "straining_the_adsorbate": 0.06, "joining_the_two_in_those_shapes": -2.46}, "rVV10's_term_within_the_whole_eV": -0.28, "bader_charges_e": {"net_on_the_adsorbate's_atoms": 0.13, "at_its_closest_bonds_before_and_after": {"adsorbate N (which had bonds to 2 C)": [-1.19, -1.27], "surface Cu (which had bonds to 1 O)": [0.33, 0.57]}}, "dipole_of_the_free_adsorbate_debye": 3.76, "shift_of_the_vacuum_level_on_adsorption_eV": -1.57, "other_relaxed_structures": [{"binding": "2 of its C are each bonded to 1 Cu of the surface.", "closest_bonds": ["adsorbate C (which had bonds to 1 C, 1 H and 1 N) to surface Cu (which had bonds to 1 O), 2.09 Å", "adsorbate C (which had bonds to 1 C, 1 H and 1 N) to surface Cu (which had bonds to 1 O), 2.14 Å"], "energy_from_the_same_zero_eV": -1.44}], "structure": {"about": "In Å, from the slab's nearest atom, with z along the outward normal.", "cell_ang": [[11.965, 0.0, 0.0], [-5.982, 10.362, 0.0], [0.0, 0.0, 30.0]], "adsorbate": ["C -0.96 0.01 2.75", "C -0.51 -0.24 4.01", "N 0.81 -0.59 3.86", "C 1.13 -0.56 2.56", "N 0.07 -0.20 1.85", "H -1.94 0.30 2.42", "H -0.99 -0.19 4.96", "H 1.45 -0.84 4.60", "H 2.10 -0.82 2.14"], "nearest_atoms_of_the_slab": ["Cu 0.00 0.00 0.00", "O 3.23 -1.40 0.42", "Cu 1.76 -2.23 -0.26", "Cu 3.16 0.29 -0.23", "Cu -3.23 -0.41 -0.12", "O -3.08 -2.06 0.62", "Cu -1.70 2.32 -0.02", "O -3.22 1.40 -0.51", "Cu -1.50 -2.62 -0.07", "O -0.25 3.16 0.60", "O -0.13 0.18 -1.83", "Cu 1.32 2.67 -0.16", "Cu 4.53 -2.51 -0.13", "O 0.20 -3.20 -0.48"]}}, "orbital_levels_from_the_vacuum_eV": {"about": "A thin slab's edges differ from a thick crystal's, and may be those of either face. An empty level within 1.2 eV of the vacuum is left out.", "r²SCAN+rVV10": {"free_adsorbate": {"highest_filled": -5.85}, "clean_slab_on_the_mesh": {"highest_filled": -5.04, "lowest_empty": -4.18}, "with_the_adsorbate_on_the_mesh": {"highest_filled": -3.47, "lowest_empty": -2.57, "shares_of_those_on_the_adsorbate": [0.0, 0.0]}}, "HSE06": {"free_adsorbate": {"highest_filled": -6.36}, "clean_slab_on_the_mesh": {"highest_filled": -5.63, "lowest_empty": -3.61}, "with_the_adsorbate_on_the_mesh": {"highest_filled": -4.1, "lowest_empty": -2.03, "shares_of_those_on_the_adsorbate": [0.0, 0.01]}}}, "runs_below": "They are those on the slab with its adsorbate, and any that ran out of memory. The references' had like inputs, and are left out with their warnings. The first steps were stopped after six on purpose, which the DFT code can call a failure.", "run_times": ["relaxations with a learned potential, and not DFT, 2 runs (105 atoms): 36 to 39 s each on one shared H100.", "search for poses with the learned potential PET-MAD-S 1.6.0 and D3, 2 runs (105 atoms): 1,084 to 1,593 s each on 16 vCPUs (AMD EPYC, Intel Xeon).", "r²SCAN+rVV10 first steps from several poses in the DFT code, 6 runs (105 atoms): 228 to 924 s each on 8 vCPUs (AMD EPYC, Intel Xeon).", "r²SCAN+rVV10 relaxation, 10 runs (105 atoms): 43 to 1,499 s each on 8 vCPUs (AMD EPYC, Intel Xeon).", "r²SCAN+rVV10 single point, 5 runs (105 atoms): 384 to 1,045 s each on 8 vCPUs (AMD EPYC, Intel Xeon).", "rev-vdW-DF2 and RPBE single points (105 atoms): 73 s on 8 vCPUs (Intel Xeon).", "HSE06 single point (105 atoms): 706 s on 8 vCPUs (AMD EPYC).", "run in the DFT code that needed more memory: 1,350 s on 8 vCPUs (Intel Xeon).", "ωB97M-V single point (105 atoms): 1,676 s on 16 vCPUs (Intel Xeon)."]}